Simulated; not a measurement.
{"formula": "ErPtIn", "space_group": "P-62m", "property": "optical response and colour of a metal", "method": {"name": "r²SCAN", "program": "our DFT code", "known_error": "In our tests on 21 metals, its reflectance near 633 nm missed the measured one by 4 percentage points in the median, but by 19 to 28 in copper, TiN and AuAl₂, and in an earlier test by 38 in VN."}, "notes": ["The spectrum is that of independent particles, without local fields or spin–orbit coupling. The free electrons' damping isn't calculated, but taken as 0.1 eV. The transitions between bands are smeared by 0.1 eV, and their lifetimes, which would smooth peaks and dips, are left out.", "A reflectance is a flat surface's at normal incidence, and the colour is that of its mirror reflection in daylight. They and ε are means over polarisations. The film is free-standing and has that mean ε, and the sunlight is AM1.5G. The sphere is far smaller than the wavelength, and a value for a range is a mean over photon energy. The dip is the lowest clear local minimum from 390 to 750 nm, and its place is only rough.", "The 4f electrons of Er are held in the core, so every transition from or to them is missing.", "The lowest plasmon is taken as the first energy at which ε₁ rises through zero with an ε₂ under 2, or under 5 if that zero is sharp. The strongest peak of energy loss can lie far higher. Over 8 eV ε₁ often grazes zero, so the plasmon can be many eV wide, and another zero could have counted. Its energy hasn't been tested against measurement.", "The remaining notes are on the crystal's structure and ground state.", "Er is calculated as trivalent, with its 4f electrons held in the core, so their moment and levels are left out. Its PAW file is pslibrary's, regenerated with an added f projector that was set by agreement with VASP.", "The ground state's values with spin–orbit coupling are our DFT code's without it, plus the changes that VASP finds in r²SCAN, since our DFT code can't add it with our PAW files that hold 4f electrons in the core."], "caution": "The crystal's structure or ground state is in some doubt; see the notes after the results.", "values": {"unscreened_plasma_energy_of_free_electrons_eV": 4.03, "least_unscreened_plasma_energy_over_polarisations_eV": 3.23, "polarisation_of_plasmon_and_onset": "along c", "lowest_plasmon_eV": 14.29, "interband_onset_eV": null, "reflectance_percent": {"450 nm": 50, "550 nm": 49, "633 nm": 47, "650 nm": 46}, "permittivity_at_633_nm": {"ε1": 5.1, "ε2": 17}, "dip_in_reflectance": {"wavelength_nm": 700, "reflectance_percent": 44}, "interband_ε2": {"0.5 eV": 36, "0.75 eV": 24, "1 eV": 24, "1.25 eV": 20, "1.5 eV": 20, "2 eV": 17, "3 eV": 12, "5 eV": 8.3}, "colour_CIELAB": {"L*": 75, "a*": -1, "b*": -2, "C*": 2}, "sunlight_absorbed_by_an_opaque_piece_percent": 45, "daylight_through_a_10_nm_film_percent": 25, "width_of_hyperbolic_range_eV": 0.0, "absorption_of_a_small_sphere_in_water_um2_per_um3": {"400 to 700 nm": 16, "700 to 1350 nm": 7.5}, "mean_interband_ε2_from_800_to_2500_nm": 23}, "structure": {"cell": {"a": 7.597, "c": 3.804}, "sites": [["Er", "3f", 0.4054, 0, 0], ["Pt", "1a", 0, 0, 0], ["Pt", "2d", "1/3", "2/3", 0.5], ["In", "3g", 0.7382, 0, 0.5]], "relaxed_in": "r²SCAN", "starting_structure": "a measured one from the Crystallography Open Database"}, "ground_state": {"method": "r²SCAN", "program": "our DFT code", "energy_above_hull_meV_per_atom": 0, "magnetic_order_without_4f_moments": "none"}, "notes_on_the_results": {"notes": ["The free electrons' plasma energy is 4.03 eV (3.2 across c and 5.3 along c). The plasmon is given for light polarised along c, where the crystal conducts best. That polarisation's ε₁ first rises through zero at 1.60 eV, but with an ε₂ of 9.9 that is too damped to count as a plasmon. The lowest zero that is sharp, or has little loss, is the plasmon at 14.29 eV.", "Up to 8 eV, the mean ε₂ of the transitions between bands has a local peak of 18 at 2.5 eV. For light polarised along c, the ε₂ of the transitions between bands is already over 1 at 0.3 eV, the lowest energy that is looked at, so no onset is given. A clear window, in which it stays under 1 just above the plasmon, is looked for only where the plasmon lies under 5 eV.", "At 633 nm, depending on the polarisation, it reflects 49% across c and 43% along c, a contrast of 6 points.", "Between 0.5 and 5 eV, a small sphere of it in water absorbs with its most prominent peak at 1.65 eV, where its cross-section for each volume is 12 μm² per μm³ and ε is 1.3 + 9.7i for the polarisation that absorbs most. By 5 eV that cross-section has risen further, to 62. The sphere's plasmon needs ε₁ near −3.5 and a small ε₂.", "From 1.16 eV to 1.44 eV, ε₁ is negative for one polarisation and positive for another, and that is the widest of several such stretches. But to count as hyperbolic it has to be larger in size than ε₂ in both, and no such range is 0.05 eV wide. Within that stretch it comes nearest at 1.32 eV, where ε is 4.9 + 26i across c and −7.3 + 12i along c.", "The remaining notes are on the crystal's structure and ground state.", "Learned potentials relaxed some other structures of this formula and put them higher, and DFT didn't calculate them, so one may still be lower."]}, "run_times": {"this_property": ["Our DFT code, r²SCAN single point with independent-particle optics (9 atoms, 432 k-points, 85 empty bands): 50 min on 4 vCPUs (AMD EPYC)."]}}